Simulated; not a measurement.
{"formula": "ScCo5", "space_group": "F-43m", "property": "Bader charges", "method": {"name": "r²SCAN, with Bader's analysis of the density", "program": "our DFT code", "known_error": "In our tests on over 100 crystals, our DFT code's and VASP's mean charges of an element differed by 0.01 e in the median, and by about 0.3 e at most, in perchlorates, where our DFT code's match a calculation with all the electrons."}, "notes": ["Sites are numbered by element in the order of the structure's list, and are given only where an element's atoms differ by 0.05 e or more.", "A Bader charge is not an oxidation state: in a salt it's usually smaller, and in an alloy it also counts how the atoms share the space.", "Our own script averages the atoms' charges, and gives any maximum of the density on a bond between two like atoms of a non-metal or metalloid to those atoms.", "Electrons between the atoms, as in an electride, count as an atom's unless the density has a maximum there.", "The remaining notes are on the crystal's structure and ground state.", "r²SCAN puts the magnetic metals Cr, Fe and Co too low in energy beside many of their compounds, so one that has been made can seem unstable, most of all where that element is among its competing phases.", "r²SCAN can give a metal moments that are too large, or that the real one lacks, and can choose the wrong order."], "structure": {"cell": {"a": 6.699}, "sites": [["Sc", "4a", 0, 0, 0], ["Co", "4c", 0.25, 0.25, 0.25], ["Co", "16e", 0.6251, 0.6251, 0.6251]], "relaxed_in": "r²SCAN", "starting_structure": "a calculated one from the Alexandria database"}, "values": {"mean_charges_e": {"Sc": 1.55, "Co": -0.31}, "charges_of_unlike_sites_e": {"Co1": -0.07, "Co2": -0.37}, "mean_basin_volumes_Å3": {"Sc": 9.8, "Co": 13.1}}, "ground_state": {"method": "r²SCAN", "program": "our DFT code", "energy_above_hull_meV_per_atom": 46, "magnetic_order": "ferromagnetic"}, "run_times": {"this_property": ["Our DFT code, r²SCAN single point with Bader charges (6 atoms, 11×11×11 k-mesh, spin-polarised): 59 s on 4 vCPUs (Intel Xeon)."]}}